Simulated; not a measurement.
{"formula": "Ca2LaSbO6", "space_group": "Pc", "property": "second-order optical susceptibility", "method": {"name": "r²SCAN perturbation theory to third order, for the electrons at low frequency with the ions held", "program": "The DFT code, with our own scripts for the figures over directions", "known_error": "In our tests on 17 crystals with gaps over 1.5 eV in r²SCAN, a main entry was typically 15% from the one measured with infrared light and at worst 3 times it, in NaNO₂, and small entries were far rougher."}, "notes": ["The response has local fields but no excitons, and keeps r²SCAN's own gap, which is about 4.7 eV on its k-mesh, though a mesh can miss the band edges.", "d is half of χ⁽²⁾, in Voigt's notation with x along a, y along b and z normal to both. Symmetry, and Kleinman's at low frequency, gives the entries that aren't listed, and all change sign in the inverted crystal.", "A powder's d is Kurtz and Perry's root mean square over orientations, which ignores phase matching. The largest d is a size, without its sign.", "Miller's ratio is the powder's d over the cube of the mean linear susceptibility.", "The values leave out spin–orbit coupling.", "The remaining notes are on the crystal's structure and ground state.", "The gap in r²SCAN is typically 20 to 30% too narrow, by our tests."], "values": {"powder_d_pm_per_V": 1.66, "largest_d_with_pump_and_harmonic_polarised_alike_pm_per_V": 2.31, "light_polarised_for_that_d": "at θ = 47° from z and φ = 0° from x", "d_pm_per_V": {"d32": 1.8, "d31": -1.76, "d12": -0.73, "d11": 0.72, "d13": -0.71, "d33": 0.2}, "refractive_indices_for_light_polarised": {"at θ = 11° from z and φ = 180° from x": 1.934, "along b": 1.956, "at θ = 79° from z and φ = 0° from x": 1.962}, "miller_ratio_pm_per_V": 0.075}, "structure": {"cell": {"a": 5.67, "b": 5.891, "c": 9.947, "beta": 124.74}, "sites": [["Ca", "2a", 0, 0.1965, 0], ["Ca", "2a", 0.2312, 0.2475, 0.7476], ["La", "2a", 0.4639, 0.3012, 0.4945], ["Sb", "2a", 0.7293, 0.249, 0.2456], ["O", "2a", 0.0651, 0.0664, 0.2983], ["O", "2a", 0.3927, 0.4312, 0.1938], ["O", "2a", 0.4859, 0.0288, 0.6801], ["O", "2a", 0.6156, 0.2963, 0.0171], ["O", "2a", 0.8511, 0.1983, 0.4758], ["O", "2a", 0.9708, 0.4693, 0.8123]], "relaxed_in": "r²SCAN", "starting_structure": "a calculated one from the Alexandria database"}, "ground_state": {"method": "r²SCAN", "program": "dft", "energy_above_hull_meV_per_atom": 0, "magnetic_order": "none"}, "run_times": {"this_property": ["r²SCAN DFPT Raman tensors and χ⁽²⁾ with their ground state (20 atoms, 18 k-points, 32-point k-mesh for the density and further k-points of its own for the field's response): 57 s on 16 vCPUs (AMD EPYC)."]}}